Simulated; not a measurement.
{"formula": "Cu2Zn3(AsO4)4", "space_group": "P1", "property": "band gap", "method": {"name": "HSE06, without phonons or spin–orbit coupling, but for the values that name the coupling", "program": "dft", "known_error": "In our one test on a compound with trivalent Cu, Ag or Au, the mixed-valent AgO, HSE06's gap was a few tenths of an eV narrower than the measured one, though it often overstates other metals' gaps between d levels."}, "notes": ["If this gap lies between the filled and the empty d levels of Cu, HSE06 may overstate it, since in pyrite it sets such levels over 1 eV farther apart than GW does (Zhang and Jiang, 2021, Front. Chem. 9, 747972).", "HSE06's band edges were sought on its k-mesh, at points where the ground state's bands lie at or near their edges, and where its own levels pointed to a narrower gap. So a place that symmetry doesn't fix is usually taken from those bands, and is only rough.", "Coordinates of k are in the reciprocal axes of the conventional cell."], "caution": "The crystal's structure or ground state is in some doubt; see the notes after the results.", "values": {"band_gap_eV": 2.09, "gap_type": "indirect", "valence_top_at": "near k = (0.2, 0.5, −0.33)", "conduction_bottom_at": "zone-boundary point k = (0.5, 0, 0)", "least_direct_gap_eV": 2.13, "least_direct_gap_at": "zone-boundary point k = (0.5, 0, 0)", "band_gap_with_spin_orbit_eV": 2.09}, "structure": {"cell": {"a": 5.305, "b": 6.887, "c": 9.246, "alpha": 81.32, "beta": 79.68, "gamma": 69.6}, "sites": [["Cu", "1a", 0, 0, 0], ["Cu", "1a", 0.5194, -0.0023, 0.5129], ["Zn", "1a", 0.3638, 0.35, 0.8597], ["Zn", "1a", 0.6333, 0.6845, 0.1657], ["Zn", "1a", 0.903, 0.3098, 0.3748], ["As", "1a", 0.076, 0.7764, 0.3211], ["As", "1a", 0.4952, 0.2261, 0.1888], ["As", "1a", 0.5462, 0.783, 0.8317], ["As", "1a", 0.9852, 0.2222, 0.6898], ["O", "1a", 0.1451, 0.3842, 0.7069], ["O", "1a", 0.2003, 0.9958, 0.6166], ["O", "1a", 0.2041, 0.8558, 0.1428], ["O", "1a", 0.2671, 0.3488, 0.0769], ["O", "1a", 0.3784, 0.6871, 0.3775], ["O", "1a", 0.3238, 0.1682, 0.358], ["O", "1a", 0.3104, 0.0201, 0.8887], ["O", "1a", 0.3743, 0.63, 0.8196], ["O", "1a", 0.7015, 0.3597, 0.2039], ["O", "1a", 0.6935, 0.99, 0.1273], ["O", "1a", 0.7052, 0.8612, 0.6652], ["O", "1a", 0.7473, 0.3276, 0.5777], ["O", "1a", 0.7704, 0.6897, 0.9526], ["O", "1a", 0.7965, 0.1612, 0.854], ["O", "1a", 0.8488, -0.0069, 0.3978], ["O", "1a", 0.9184, 0.6073, 0.3087]], "relaxed_in": "r²SCAN", "starting_structure": "a calculated one from the Materials Project"}, "ground_state": {"method": "r²SCAN", "program": "dft", "energy_above_hull_meV_per_atom": 90, "band_gap_eV": 0.89, "magnetic_order": "none"}, "notes_on_the_results": {"notes": ["Spin–orbit coupling doesn't change the gap in r²SCAN on this structure, and so is taken not to change HSE06's.", "In hindsight, the test on AgO probably shows no error of HSE06's.", "The remaining notes are on the crystal's structure and ground state.", "The crystal's relaxation moved far from the starting structure."]}, "run_times": {"this_property": ["HSE06 single point with band energies (25 atoms, 60 k-points, bands at 8 k-points): 1.9 min on 32 vCPUs (Intel Xeon).", "r²SCAN+SOC single point with band energies (25 atoms, 60 k-points, with a search for the band edges over many further k-points): 2.2 min on 16 vCPUs (Intel Xeon).", "Together these used 98 vCPU-minutes.", "Of these, the runs added for a study of the band edges with spin–orbit coupling (methods run: r²SCAN+SOC) used 35 vCPU-minutes.", "A calculation may also rest on runs that weren't added for it."]}}